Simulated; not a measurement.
{"formula": "SrIn6Ga2", "space_group": "P4/mmm", "property": "Bader charges", "method": {"name": "r²SCAN, with Bader's analysis of the density", "program": "our DFT code", "known_error": "In our tests on over 100 crystals, our DFT code's and VASP's mean charges of an element differed by 0.01 e in the median, and by about 0.3 e at most, in perchlorates, where our DFT code's match a calculation with all the electrons."}, "notes": ["Sites are numbered by element in the order of the structure's list, and are given only where an element's atoms differ by 0.05 e or more.", "A Bader charge is not an oxidation state: in a salt it's usually smaller, and in an alloy it also counts how the atoms share the space.", "Our own script averages the atoms' charges, and gives any maximum of the density on a bond between two like atoms of a non-metal or metalloid to those atoms.", "Electrons between the atoms, as in an electride, count as an atom's unless the density has a maximum there."], "structure": {"cell": {"a": 4.583, "c": 10.963}, "sites": [["Sr", "1a", 0, 0, 0], ["In", "1b", 0, 0, 0.5], ["In", "1d", 0.5, 0.5, 0.5], ["In", "4i", 0, 0.5, 0.2718], ["Ga", "2h", 0.5, 0.5, 0.1134]], "relaxed_in": "r²SCAN", "starting_structure": "a calculated one from the Alexandria database"}, "values": {"mean_charges_e": {"Sr": 1.38, "In": -0.04, "Ga": -0.58}, "charges_of_unlike_sites_e": {"In1": 0.06, "In2": 0.06, "In3": -0.08}, "mean_basin_volumes_Å3": {"Sr": 21.1, "In": 26.4, "Ga": 25.4}}, "ground_state": {"method": "r²SCAN", "program": "our DFT code", "energy_above_hull_meV_per_atom": 61, "magnetic_order": "none"}, "run_times": {"this_property": ["Our DFT code, r²SCAN single point with Bader charges (9 atoms, 384 k-points): 25 s on 4 vCPUs (AMD EPYC)."]}}